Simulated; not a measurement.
{"material": "A stack of WSe₂, MoSe₂ and WSe₂, from the bottom, stacked as AbA CaC AbA", "series": ["A stack of WSe₂, MoSe₂ and WSe₂, from the bottom: the stacking changes"], "method": "Plane-wave PAW DFT in VASP, with static nuclei and a dipole correction, for a free-standing stack. It's relaxed in r²SCAN+rVV10 at 380 eV and 12×12 k-points, and again in each of rev-vdW-DF2, optB86b-vdW and LDA, on that method's own lattice. The layers are strained to one lattice, at which their tensions cancel, so there is no moiré. HSE06-D3(BJ) gives single points on the r²SCAN+rVV10 structures, at 350 eV and 9×9 k-points. Levels are generalised Kohn–Sham ones, on the mesh and the lines of symmetry, or for HSE06 on its mesh and at the main method's edges and valleys. Spin–orbit coupling is left out unless it's named, and starts with spin were tried in r²SCAN+rVV10. Each layer's type of structure is assumed, and it may never have been made in that form. The stacking is chosen, and keeps its threefold symmetry. It needn't be the lowest. The FFT grids are set by hand, so that compared runs share them, and VASP warns wherever one is under its accurate size.", "definitions": "A stacking's letters are its planes' sites from the bottom, with capitals for the anions and a space between layers. Two layers are parallel if the sites run the same way from the first plane of each to its second. The binding energy is against the layers alone on the same lattice, per area of one interface, and a spacing is between the facing planes of atoms. The potential's step is the electrostatic potential in the vacuum above less that below, and so is positive where the dipole points up. An electron's vacuum level is that much higher below than above. The polarisation is the dipole per area, which is ε₀ times the step. The moved electrons are those that cross the middle of a gap as the layers are put together.", "known_errors": ["Against measurements, r²SCAN+rVV10's mean absolute error, as a share of their mean, is 16% for the steps of BN's and four dichalcogenides' parallel stacks of 2 to 6 layers (chiefly Wang et al., arXiv:2108.07659, and Cao et al., arXiv:2407.20303; 14 values, mostly too low; 18% in changes between like cases, with 13 of 16 the right way; mark met); 0.3% for hexagonal layers' lattice constants, against their bulk crystals' (11 values, mostly too high; 2.2% in changes between like cases, with 53 of 53 the right way; mark met); 1.6% for the distances between layers' middles, against their bulk crystals' (13 values, mostly too high; 3.4% in changes between like cases, with 67 of 67 the right way; mark met). The marks are our own, and were set beforehand.", "r²SCAN+rVV10's steps are 10% off measured ones in bilayers and 20% in thicker stacks, for BN and dichalcogenides. It puts MoS₂'s above those of WS₂, MoSe₂ and WSe₂, where the one study of all four puts it lowest.", "The LDA has no long-range dispersion. Its binding energies in an early sample of bilayers differ from r²SCAN+rVV10's by 34% (144 cases, mostly below, and 50% at worst).", "Band edges and gaps weren't checked against measurements. These methods' gaps, HSE06's included, are usually under a free layer's quasiparticle gap."], "layers": [{"layer": "WSe₂", "structure": "trigonal prismatic (H)", "r²SCAN+rVV10": {"own_lattice_constant_A": 3.303, "strain_percent": -0.01, "size_of_its_own_step_V": 0.0}}, {"layer": "MoSe₂", "structure": "trigonal prismatic (H)", "r²SCAN+rVV10": {"own_lattice_constant_A": 3.302, "strain_percent": 0.02, "size_of_its_own_step_V": 0.0}}], "each_layer_against_the_one_below": ["parallel", "parallel"], "lattice_constant_A": {"r²SCAN+rVV10": 3.303, "rev-vdW-DF2": 3.297, "optB86b-vdW": 3.295, "LDA": 3.25}, "binding_energy_meV_per_A2": {"r²SCAN+rVV10": 21.58, "LDA": 12.68}, "spacings_from_the_bottom_A": {"r²SCAN+rVV10": [3.271, 3.271], "rev-vdW-DF2": [3.173, 3.173], "optB86b-vdW": [3.187, 3.187], "LDA": [3.068, 3.068]}, "potential's_step_mV": {"r²SCAN+rVV10": 0.0, "rev-vdW-DF2": 0.0, "optB86b-vdW": 0.0, "LDA": 0.0, "HSE06-D3(BJ)": 0.0}, "methods_agree_on_its_sign": "too small to tell", "polarisation_pC_per_m": {"r²SCAN+rVV10": 0.0, "rev-vdW-DF2": 0.0, "optB86b-vdW": 0.0, "LDA": 0.0, "HSE06-D3(BJ)": 0.0}, "electrons_moved_up_across_each_gap_1e12_per_cm2": {"r²SCAN+rVV10": [-0.47, 0.47]}, "gap_eV": {"r²SCAN+rVV10": 1.205, "rev-vdW-DF2": 1.076, "rev-vdW-DF2 with spin–orbit coupling": 0.899, "optB86b-vdW": 1.101, "LDA": 1.012, "HSE06": 1.586}, "valence_and_conduction_edges_against_the_vacuum_above_eV": {"r²SCAN+rVV10": [-5.222, -4.017], "rev-vdW-DF2": [-5.222, -4.146], "rev-vdW-DF2 with spin–orbit coupling": [-5.077, -4.178], "optB86b-vdW": [-5.187, -4.086], "LDA": [-5.198, -4.186], "HSE06": [-5.416, -3.83]}, "their_places": {"r²SCAN+rVV10": ["Γ, with 25%, 49% and 25% on the layers from the bottom", "K, with 0%, 100% and 0% on the layers from the bottom"], "rev-vdW-DF2 with spin–orbit coupling": ["K, with 49%, 1% and 49% on the layers from the bottom", "0.56 of the way from Γ to K, with 17%, 65% and 17% on the layers from the bottom"], "HSE06": ["Γ, with 26%, 48% and 26% on the layers from the bottom", "K, with 0%, 100% and 0% on the layers from the bottom"]}, "r²SCAN+rVV10_structure": {"cell_A": [[2.8604, -1.6514, 0.0], [2.8604, 1.6514, 0.0], [0.0, 0.0, 31.0]], "fractional_positions": {"Se": "0.0000 0.0000 0.2333; 0.0000 0.0000 0.3409; 0.6667 0.6667 0.4464; 0.6667 0.6667 0.5536; 0.0000 0.0000 0.6591; 0.0000 0.0000 0.7667", "W": "0.3333 0.3333 0.2871; 0.3333 0.3333 0.7129", "Mo": "0.0000 0.0000 0.5000"}}, "run_times": ["r²SCAN+rVV10 relaxation in VASP, 8 runs (3 atoms): 38 to 112 s each on 8 vCPUs (AMD EPYC).", "r²SCAN+rVV10 relaxation in VASP, 5 runs (3 to 9 atoms): 89 to 309 s each on 16 vCPUs (AMD EPYC, Intel Xeon).", "r²SCAN+rVV10 single point and bands in VASP (9 atoms): 155 s on 16 vCPUs (AMD EPYC).", "rev-vdW-DF2 relaxation in VASP, 11 runs (3 to 9 atoms): 27 to 282 s each on 8 vCPUs (AMD EPYC, Intel Xeon).", "rev-vdW-DF2 single point and bands in VASP (9 atoms): 97 s on 16 vCPUs (AMD EPYC).", "rev-vdW-DF2 single point and bands with spin–orbit coupling in VASP (9 atoms): 303 s on 32 vCPUs (AMD EPYC).", "optB86b-vdW relaxation in VASP, 11 runs (3 to 9 atoms): 34 to 447 s each on 8 vCPUs (AMD EPYC, Intel Xeon).", "optB86b-vdW single point and bands in VASP (9 atoms): 105 s on 16 vCPUs (AMD EPYC).", "LDA relaxation in VASP, 11 runs (3 to 9 atoms): 19 to 219 s each on 8 vCPUs (AMD EPYC).", "LDA single point and bands in VASP (9 atoms): 89 s on 16 vCPUs (AMD EPYC).", "r²SCAN+rVV10 single points with spin in VASP (9 atoms): 445 s on 16 vCPUs (AMD EPYC).", "r²SCAN+rVV10 single points of the layers, together and alone, in VASP (9 atoms): 217 s on 16 vCPUs (AMD EPYC).", "HSE06-D3(BJ) single point in VASP (9 atoms): 2,445 s on 32 vCPUs (AMD EPYC)."]}